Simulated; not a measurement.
{"formula": "LaFe4Sb12", "space_group": "Im-3", "property": "the elastic constants, and the bulk, shear and Young's moduli, in HSE06+D3", "method": {"name": "small strains in HSE06, starting from the crystal as relaxed in HSE06+D3", "program": "dft", "run_in": "HSE06+D3", "in_general": "The crystal is relaxed in HSE06, with D3 dispersion if its ground state is in HSE06+D3 or has layers, chains or molecules, and strained slightly along each independent direction, in its magnetic order. Each cell's atoms are relaxed on a coarse k-mesh, and r²SCAN's change of stress on a fine one corrects for that, except in magnetic, correlated or nearly gapless insulators. The moduli are Hill's means at 0 K. The DFT code relaxes the crystal and each strained cell's atoms, and gives the stresses. Our own scripts combine them and fit the constants.", "caveats": ["Those differ slightly, which adds to the error of any difference between the runs, and can by itself fail a check."]}, "caution": "Some of these results are doubtful; see the notes after them.", "values": {"bulk_modulus_in_HSE06+D3_in_GPa": null, "shear_modulus_in_HSE06+D3_in_GPa": null, "Young's_modulus_in_HSE06+D3_in_GPa": null}, "structure": {"cell": {"a": 9.032}, "sites": [["La", "2a", 0, 0, 0], ["Fe", "8c", 0.25, 0.25, 0.25], ["Sb", "24g", 0, 0.1594, 0.3381]], "relaxed_in": "HSE06+D3", "starting_structure": "a calculated one from the Materials Project"}, "notes_on_the_results": {"notes": ["There are no reliable elastic constants in HSE06+D3. A strained cell lies 26.8 meV per atom lower than it would if its stress were linear in the strain, so the stresses give no reliable elastic constants. That can happen where a strain lets an open shell's orbitals or spins settle into another state, or where the crystal is near an instability.", "A linear fit to the stresses all the same gives, in GPa, C₁₁ = 214, C₁₂ = 14.6, C₄₄ = 50.6 (atoms relaxed under strains of about 2%). Hill's mean of those gives a bulk modulus of 81.1 GPa and a shear modulus of 66.6 GPa. These numbers may be far off, and don't count as results."]}, "run_times": {"this_calculation": ["r²SCAN+rVV10 relaxation in a fixed cell for the elastic constants, 2 runs (34 atoms, 6×6×6 k-mesh, spin-polarised): 8.5 min (5 steps) and 6.2 h (7 steps) on 16 vCPUs.", "r²SCAN+rVV10 relaxation in a fixed cell for the elastic constants (34 atoms, 6×6×6 k-mesh, spin-polarised, 13 steps): 3.4 h on 32 vCPUs (Intel Xeon).", "r²SCAN+rVV10 relaxation in a fixed cell for the elastic constants, with its SCF unconverged (34 atoms, 6×6×6 k-mesh, spin-polarised, 1 step): 2.0 h on 16 vCPUs (AMD EPYC).", "HSE06+D3 relaxation in a fixed cell for the elastic constants, 3 runs (34 atoms, 2×2×2 k-mesh, spin-polarised): from 28 min (4 steps) to 1.7 h (6 steps) on 32 vCPUs (AMD EPYC), summing to 3.9 h.", "r²SCAN+rVV10 single point for the elastic constants, 2 runs (34 atoms, 2×2×2 k-mesh, spin-polarised): 21 to 23 s each on 4 vCPUs (AMD EPYC).", "r²SCAN+rVV10 single point for the elastic constants, 2 runs (34 atoms, 2×2×2 k-mesh, spin-polarised): 27 to 60 s each on 16 vCPUs (AMD EPYC).", "r²SCAN+rVV10 single point for the elastic constants, 3 runs (34 atoms, 6×6×6 k-mesh, spin-polarised): 1.9 to 89 min each on 16 vCPUs (AMD EPYC), summing to 94 min.", "r²SCAN+rVV10 single point for the elastic constants (34 atoms, 6×6×6 k-mesh, spin-polarised): 10 min on 32 vCPUs (AMD EPYC).", "Together these used 396 vCPU-hours."]}}